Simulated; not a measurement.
{"material": "amorphous SiO₂/largely crystalline HfO₂ with an oxide layer of 75% V and 25% Y", "family": "dipole layers between amorphous silica and largely crystalline hafnia", "design": {"dopant": "V", "codopant": "Y", "share": 25}, "added_cations_1e14_per_cm2": {"V": 5.44, "Y": 1.81}, "method": "Learned potentials made this structure. NEP89 quenched the two films, and PET-MAD relaxed them, and then, with every mass set to 25 u, melted the middle of the stack at 5000 K, held it at 3200 K for 4.5 ps, cooled it to 1400 K in 9 ps and then to 100 K, and relaxed it. r²SCAN at 500 eV (PAW, Γ point, dipole correction) then relaxed it for up to 12 steps, towards 0.12 eV/Å. Atoms tagged 0 stayed where the potentials put them, and those tagged 2 moved as one body. The undoped stacks' and crystalline oxides' values were calculated beforehand in the DFT code, with the same PAW files. A threshold shift is the vacuum step of a blank, which is the same stack with a layer of HfO₂, less this stack's.", "check_against_measurements": "This method missed its check: for six elements, differences between mean shifts were 0.32 V off, where 0.25 was allowed and predicting no change gives 0.44. That supports a large change's direction, and not its size. The other quantities are unchecked. No measured shift was compared for V. Measured with Y alone, in other stacks: −0.14 V for 0.1 nm of its oxide, and −0.22 V for 0.7 nm (Zheng et al., IEEE Transactions on Electron Devices, 2022).", "limits": "There is no silicon channel, gate metal or fixed charge, and the layer was put at the interface by hand. The potentials have no explicit long-range electrostatics. PET-MAD's energies favour large dipoles more than r²SCAN's do, so it probably exaggerates differences between layers. The slab's free faces can set its gap. The melt's height is fixed by an assumed volume for each oxide, which the added thickness mostly repeats.", "note": "This is one small glass. Its step scatters from glass to glass by 0.6 to 1.2 V, depending on the layer, so only the mean of many is a prediction. A state's shares are as the DFT code divides it among the atoms, and another division would give other shares.", "zero_of_the_shifts": "The blank only adds HfO₂ to HfO₂, which should shift nothing, yet its vacuum step lies 0.26 ± 0.05 V from that of the stack with no layer, for an unknown cause. So the zero of these shifts is unsure by about that much, and those from the blank were mostly more negative than the measured ones.", "threshold_shift_of_all_cells_V": {"mean": -0.318, "standard_error": 0.074, "cells": 126, "mean_from_the_stack_with_no_layer": -0.05}, "r2SCAN": {"vacuum_step_hafnia_less_silica_eV": 0.281, "slab_gap_eV": 2.13, "highest_filled_state_shares": {"O": 0.96, "Si": 0.0, "Hf": 0.04, "V": 0.0, "Y": 0.0}, "lowest_empty_state_shares": {"O": 0.25, "Si": 0.01, "Hf": 0.01, "V": 0.72, "Y": 0.0}, "threshold_shift_V": -1.029, "largest_force_left_eV_per_angstrom": 0.059, "dopants": {"V": {"effective_coordination_number": 3.66, "oxygen_bond_angstrom": 1.712, "share_of_its_oxygens_on_Si": 0.26, "share_of_its_oxygens_on_Hf": 0.43}, "Y": {"effective_coordination_number": 5.22, "oxygen_bond_angstrom": 2.255, "share_of_its_oxygens_on_Si": 0.42, "share_of_its_oxygens_on_Hf": 0.25}}, "Si_O_Si_bridges": 44, "oxygens_on_one_Si": 8, "O_O_bonds": 0}, "structure_from_the_learned_potentials": {"cell_angstrom": [10.5, 10.5, 30.0], "elements": "O Si Si O Si Si O O O O O O O O Si Si O Si O O Si O Si O O O O O O O O O Si Si Si Si O Si O O O O O O O O O Si Si Si O O Si O Si Si Si O O Si O Si O O O O O O O O Si O O O O Hf O Hf Hf O O Hf O O Hf O O O O O O O O O Hf O O O O Hf Hf O Hf Hf Hf O O Hf O Hf O O Hf Hf Hf O Hf O Hf Hf O Hf O O O O O O O O O O O O Hf O O Hf O O Hf Hf O O O O O O V O V O O V O O O Y O O O O O O O V V Y V O", "tags": "00111101010010011110101010000111100000111001111110000100010111100000100121211221211121122222111212121221122221222221121211111112212111122221121211111111111111111111111111", "positions_angstrom": [[3.792, 8.636, 7.842], [7.759, 6.128, 6.109], [8.547, 0.979, 8.843], [4.938, 8.88, 12.736], [10.282, 8.842, 8.95], [1.94, 9.496, 11.129], [2.529, 9.743, 5.913], [4.105, 5.065, 10.01], [0.84, 8.974, 7.716], [9.669, 7.377, 9.145], [9.82, 1.981, 8.244], [0.315, 0.647, 6.224], [0.452, 9.245, 10.433], [5.934, 2.507, 5.818], [5.158, 8.145, 8.583], [6.315, 9.024, 13.602], [4.332, 5.962, 17.472], [3.173, 1.142, 9.26], [6.874, 7.578, 14.193], [5.305, 6.587, 8.201], [2.27, 0.555, 13.737], [7.894, 6.068, 7.72], [4.851, 5.084, 11.451], [7.062, 10.428, 5.773], [5.237, 1.501, 11.068], [6.581, 5.103, 5.661], [7.075, 1.338, 7.971], [5.059, 8.904, 5.536], [7.426, 7.683, 5.7], [5.066, 8.25, 10.19], [2.709, 8.13, 11.434], [3.246, 1.515, 12.891], [7.557, 4.189, 10.776], [0.003, 4.905, 6.248], [1.467, 10.311, 6.998], [2.9, 5.617, 6.042], [6.392, 8.9, 7.841], [5.436, 4.038, 6.126], [4.339, 3.747, 12.188], [4.401, 6.427, 12.186], [7.595, 0.985, 10.156], [0.161, 3.307, 6.095], [8.515, 2.015, 5.922], [6.454, 5.23, 11.336], [1.458, 10.158, 12.561], [6.669, 3.246, 9.765], [2.913, 2.352, 10.339], [0.078, 1.716, 15.759], [6.073, 1.707, 9.653], [7.073, 1.446, 6.352], [10.377, 5.223, 7.847], [4.625, 1.343, 8.55], [3.629, 8.592, 6.206], [8.711, 4.982, 9.944], [6.535, 8.962, 6.202], [9.963, 1.967, 6.624], [4.356, 5.309, 8.466], [5.866, 9.898, 14.914], [9.2, 5.596, 5.527], [3.926, 2.282, 11.648], [2.943, 10.337, 10.226], [4.318, 7.927, 11.616], [9.136, 9.977, 8.707], [1.372, 5.433, 5.574], [4.016, 4.548, 5.455], [2.956, 5.472, 7.667], [5.168, 4.098, 7.741], [2.117, 0.875, 8.071], [3.067, 10.025, 14.679], [3.246, 7.139, 5.634], [9.157, 5.873, 8.7], [7.465, 9.641, 12.708], [4.266, 7.406, 24.545], [0.764, 6.397, 20.72], [0.769, 10.22, 24.5], [5.993, 10.378, 20.357], [4.231, 9.129, 20.861], [0.768, 3.601, 23.01], [4.269, 8.852, 23.023], [9.773, 4.031, 18.875], [6.02, 5.016, 22.529], [2.56, 5.247, 20.465], [7.728, 6.378, 20.606], [9.45, 1.511, 18.946], [4.268, 3.6, 23.012], [7.199, 1.88, 13.894], [2.503, 9.059, 18.924], [6.02, 10.265, 22.539], [0.768, 4.966, 24.485], [7.766, 10.22, 24.5], [7.77, 4.967, 24.485], [2.518, 5.014, 22.529], [7.738, 3.823, 20.741], [4.239, 8.581, 16.774], [2.555, 10.479, 20.393], [7.766, 2.162, 24.541], [2.325, 6.535, 18.781], [7.766, 7.407, 24.544], [6.198, 1.237, 18.671], [6.017, 6.262, 24.115], [7.853, 7.845, 19.129], [4.266, 2.16, 24.543], [0.768, 8.854, 23.026], [0.767, 2.521, 19.196], [7.712, 2.532, 19.138], [2.519, 2.486, 22.728], [9.518, 7.739, 22.734], [7.768, 8.853, 23.024], [9.517, 10.266, 22.544], [5.959, 5.137, 20.419], [6.017, 7.739, 22.732], [2.517, 10.267, 22.541], [9.517, 6.261, 24.115], [9.516, 1.019, 24.124], [2.518, 6.262, 24.115], [0.855, 3.835, 20.865], [9.542, 5.31, 20.414], [0.768, 2.162, 24.54], [9.476, 0.052, 20.446], [6.017, 1.015, 24.122], [4.412, 6.432, 20.264], [0.755, 7.844, 19.21], [7.679, 3.779, 17.351], [4.319, 1.113, 20.33], [7.689, 1.085, 20.688], [5.654, 3.763, 18.865], [9.831, 0.361, 16.271], [9.517, 2.487, 22.73], [4.272, 10.218, 24.497], [9.574, 6.644, 18.808], [4.269, 4.966, 24.486], [6.684, 6.181, 18.371], [2.516, 3.926, 18.876], [0.746, 9.088, 20.864], [4.114, 7.816, 18.782], [9.519, 5.014, 22.528], [6.016, 2.487, 22.729], [7.767, 3.601, 23.011], [2.518, 7.74, 22.733], [4.237, 4.012, 20.982], [4.302, 2.12, 18.475], [2.518, 1.017, 24.123], [7.82, 9.073, 20.833], [0.768, 7.406, 24.544], [8.177, 8.345, 16.987], [0.45, 8.234, 17.01], [1.217, 1.325, 14.659], [9.537, 9.244, 18.875], [8.599, 2.43, 13.429], [6.213, 5.22, 15.731], [6.23, 4.89, 17.275], [0.768, 1.099, 20.668], [9.577, 2.818, 15.006], [9.613, 9.099, 16.579], [9.504, 8.726, 14.726], [5.983, 8.801, 18.977], [2.412, 1.34, 18.766], [9.511, 9.544, 12.566], [9.176, 7.219, 12.692], [9.067, 5.882, 15.115], [0.567, 2.607, 17.006], [8.331, 3.53, 12.023], [3.867, 3.488, 16.804], [4.353, 0.789, 16.856], [1.594, 5.164, 16.462], [8.602, 7.218, 14.242], [2.978, 4.845, 17.346], [9.831, 4.531, 16.715], [4.392, 9.954, 15.868], [9.53, 1.17, 12.803]]}, "structure_after_r2SCAN": {"cell_angstrom": [10.5, 10.5, 30.0], "elements": "O Si Si O Si Si O O O O O O O O Si Si O Si O O Si O Si O O O O O O O O O Si Si Si Si O Si O O O O O O O O O Si Si Si O O Si O Si Si Si O O Si O Si O O O O O O O O Si O O O O Hf O Hf Hf O O Hf O O Hf O O O O O O O O O Hf O O O O Hf Hf O Hf Hf Hf O O Hf O Hf O O Hf Hf Hf O Hf O Hf Hf O Hf O O O O O O O O O O O O Hf O O Hf O O Hf Hf O O O O O O V O V O O V O O O Y O O O O O O O V V Y V O", "tags": "00111101010010011110101010000111100000111001111110000100010111100000100121211221211121122222111212121221122221222221121211111112212111122221121211111111111111111111111111", "positions_angstrom": [[3.792, 8.636, 7.842], [7.759, 6.128, 6.109], [8.546, 0.987, 8.838], [4.83, 8.946, 12.679], [10.257, 8.848, 8.922], [1.903, 9.506, 11.085], [2.529, 9.743, 5.913], [4.056, 5.077, 9.999], [0.84, 8.974, 7.716], [9.652, 7.386, 9.112], [9.82, 1.981, 8.244], [0.315, 0.647, 6.224], [0.426, 9.271, 10.375], [5.934, 2.507, 5.818], [5.158, 8.145, 8.583], [6.236, 9.126, 13.499], [4.325, 5.942, 17.225], [3.177, 1.142, 9.259], [6.79, 7.683, 14.069], [5.305, 6.587, 8.201], [2.219, 0.587, 13.645], [7.894, 6.068, 7.72], [4.82, 5.12, 11.434], [7.062, 10.428, 5.773], [5.251, 1.505, 11.057], [6.581, 5.103, 5.661], [7.075, 1.338, 7.971], [5.059, 8.904, 5.536], [7.426, 7.683, 5.7], [5.037, 8.245, 10.18], [2.641, 8.122, 11.373], [3.262, 1.515, 12.849], [7.506, 4.241, 10.736], [0.003, 4.905, 6.248], [1.467, 10.311, 6.998], [2.9, 5.617, 6.042], [6.392, 8.9, 7.841], [5.436, 4.038, 6.126], [4.373, 3.759, 12.165], [4.348, 6.449, 12.174], [7.611, 1.015, 10.151], [0.161, 3.307, 6.095], [8.515, 2.015, 5.922], [6.407, 5.315, 11.227], [1.405, 10.215, 12.468], [6.644, 3.27, 9.729], [2.93, 2.36, 10.321], [0.03, 1.776, 15.584], [6.077, 1.724, 9.652], [7.073, 1.446, 6.352], [10.377, 5.223, 7.847], [4.625, 1.343, 8.55], [3.629, 8.592, 6.206], [8.707, 4.98, 9.928], [6.535, 8.962, 6.202], [9.963, 1.967, 6.624], [4.356, 5.309, 8.466], [5.788, 10.008, 14.801], [9.2, 5.596, 5.527], [3.946, 2.297, 11.633], [2.94, 10.331, 10.203], [4.25, 7.943, 11.594], [9.11, 9.98, 8.659], [1.372, 5.433, 5.574], [4.016, 4.548, 5.455], [2.956, 5.472, 7.667], [5.168, 4.098, 7.741], [2.117, 0.875, 8.071], [2.952, 10.018, 14.586], [3.246, 7.139, 5.634], [9.157, 5.873, 8.7], [7.344, 9.748, 12.556], [4.213, 7.405, 24.222], [0.713, 6.418, 20.405], [0.716, 10.219, 24.178], [5.981, 10.412, 20.041], [4.165, 9.108, 20.496], [0.715, 3.599, 22.688], [4.216, 8.851, 22.7], [9.666, 4.04, 18.609], [5.968, 5.014, 22.206], [2.53, 5.274, 20.16], [7.681, 6.418, 20.307], [9.404, 1.525, 18.645], [4.215, 3.598, 22.69], [7.115, 1.872, 13.828], [2.411, 9.129, 18.619], [5.967, 10.264, 22.216], [0.714, 4.965, 24.162], [7.713, 10.218, 24.177], [7.717, 4.966, 24.163], [2.466, 5.013, 22.207], [7.694, 3.852, 20.443], [4.193, 8.559, 16.585], [2.478, 10.521, 20.095], [7.713, 2.161, 24.218], [2.314, 6.597, 18.504], [7.713, 7.406, 24.221], [6.158, 1.277, 18.389], [5.964, 6.261, 23.792], [7.783, 7.836, 18.787], [4.213, 2.159, 24.221], [0.715, 8.853, 22.703], [0.702, 2.551, 18.939], [7.676, 2.583, 18.829], [2.466, 2.484, 22.405], [9.465, 7.738, 22.411], [7.715, 8.852, 22.701], [9.464, 10.265, 22.221], [5.923, 5.158, 20.112], [5.964, 7.738, 22.41], [2.464, 10.265, 22.218], [9.464, 6.26, 23.793], [9.463, 1.017, 23.802], [2.465, 6.26, 23.792], [0.815, 3.868, 20.55], [9.478, 5.345, 20.123], [0.715, 2.161, 24.217], [9.418, 0.072, 20.136], [5.964, 1.014, 23.799], [4.374, 6.442, 20.007], [0.725, 7.845, 18.904], [7.616, 3.818, 17.024], [4.283, 1.1, 20.067], [7.649, 1.123, 20.39], [5.66, 3.783, 18.586], [9.815, 0.397, 16.056], [9.464, 2.486, 22.407], [4.219, 10.217, 24.174], [9.536, 6.656, 18.481], [4.216, 4.964, 24.163], [6.661, 6.178, 18.067], [2.493, 3.974, 18.559], [0.65, 9.105, 20.532], [4.052, 7.908, 18.611], [9.466, 5.013, 22.205], [5.963, 2.485, 22.406], [7.714, 3.6, 22.688], [2.466, 7.739, 22.41], [4.182, 3.987, 20.635], [4.265, 2.196, 18.291], [2.465, 1.016, 23.8], [7.808, 9.094, 20.484], [0.715, 7.405, 24.222], [8.124, 8.298, 16.674], [0.419, 8.22, 16.704], [1.175, 1.439, 14.484], [9.491, 9.299, 18.471], [8.5, 2.453, 13.354], [6.163, 5.283, 15.408], [6.161, 4.912, 16.943], [0.693, 1.123, 20.398], [9.502, 2.867, 14.865], [9.574, 9.148, 16.486], [9.423, 8.792, 14.522], [5.959, 8.834, 18.67], [2.362, 1.42, 18.542], [9.399, 9.592, 12.449], [9.02, 7.311, 12.507], [9.023, 5.928, 14.894], [0.55, 2.683, 16.796], [8.218, 3.592, 12.005], [3.902, 3.5, 16.513], [4.237, 0.782, 16.736], [1.59, 5.208, 16.163], [8.521, 7.297, 14.09], [2.983, 4.851, 17.029], [9.822, 4.644, 16.494], [4.307, 9.969, 15.738], [9.434, 1.224, 12.688]]}, "run_times": ["melt and quench of 2 cells with the learned potential PET-MAD, 64 runs (170 atoms): 2,615 to 6,395 s each on 4 vCPUs (AMD EPYC, Intel Xeon).", "r²SCAN relaxation, 128 runs (170 atoms): 99 to 728 s each on 16 vCPUs (AMD EPYC, Intel Xeon).", "HSE06 single point, 4 runs (170 atoms): 606 to 1,028 s each on 16 vCPUs (AMD EPYC, Intel Xeon)."]}